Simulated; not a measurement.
{"formula": "BaIn3Sn2", "space_group": "C2/m", "property": "Mössbauer parameters", "of": {"nucleus": "119Sn"}, "method": {"name": "r²SCAN", "program": "dft", "known_error": "In our tests its isomer shifts missed 27 measured ones by 0.12 mm/s on average, and its splittings were typically a quarter off, and too large for tin(II)."}, "notes": ["The parameters are for atoms at rest. Velocities are for the γ ray of 23.87 keV. The splitting has the sign of eQVzz, for the excited level's tabulated quadrupole moment Q of −132 mb (Stone, IAEA, INDC(NDS)-0833, 2021). A site's number counts its element's sites in the structure's order.", "The isomer shift is against CaSnO₃ or SnO₂, from the density at the nucleus by a straight line that is fitted to the measured shifts of 27 sites. How well it ranks similar crystals hasn't been tested.", "Spin–orbit coupling is left out, which can move the gradients at and beside In and Sn. In our tests it moved some heavy elements' by next to nothing, and Bi's in Bi₂Se₃ by over half.", "Where the asymmetry is near 1, the signs and Vzz's axis say little.", "The remaining notes are on the crystal's structure and ground state.", "r²SCAN puts grey tin, the reference for Sn, about 0.1 eV per atom too far below white tin, the metal (against the real difference in Mehl et al., arXiv:2010.07168). So a metal's formation energy can be about 0.1 eV too high for each Sn atom, as our fit to measured intermetallics also finds, with a wide scatter. That changes its energy above the hull only where elemental Sn is a competing phase."], "structure": {"cell": {"a": 17.219, "b": 5.348, "c": 9.508, "beta": 121.42}, "sites": [["Ba", "4i", 0.1537, 0, 0.2214], ["In", "4i", 0.0417, 0, 0.7279], ["In", "4i", 0.2734, 0, 0.9768], ["In", "4i", 0.415, 0, 0.5054], ["Sn", "4i", 0.1698, 0, 0.6095], ["Sn", "4i", 0.472, 0, 0.1213]], "relaxed_in": "r²SCAN", "starting_structure": "a calculated one from the Alexandria database"}, "values": {"sites": {"Sn1": {"isomer_shift_mm_per_s": 2.17, "quadrupole_splitting_mm_per_s": -0.38, "Vzz_1e21_V_per_m2": 4.11, "asymmetry": 0.89, "Vzz_axis": "along b"}, "Sn2": {"isomer_shift_mm_per_s": 2.14, "quadrupole_splitting_mm_per_s": -0.85, "Vzz_1e21_V_per_m2": 9.06, "asymmetry": 0.92, "Vzz_axis": "towards a neighbouring Sn"}}, "mean_isomer_shift_mm_per_s": 2.16}, "ground_state": {"method": "r²SCAN", "program": "dft", "energy_above_hull_meV_per_atom": 32, "magnetic_order": "none"}, "notes_on_the_results": {"notes": ["By Löwdin's projections, Sn1's valence shell holds 1.36 s and 2.76 p electrons, of which the p orbital along the axis of Vzz holds 0.89 electrons, and the two across it 0.93 each on average; Sn2's valence shell holds 1.36 s and 2.73 p electrons, of which the p orbital along the axis of Vzz holds 0.82 electrons, and the two across it 0.95 each on average. These counts move charge from anions to cations, so they compare only between sites with like neighbours, and to about 0.03 electron. In our tests an imbalance of under 0.2 electron followed the gradient poorly. In a few test crystals an s electron was worth about +3.6 mm/s of shift, and a p electron −0.4."]}, "run_times": {"this_property": ["r²SCAN single point with electric field gradients, 2 runs (12 atoms): 16 s (240 k-points) and 25 s (540 k-points) on 16 vCPUs (AMD EPYC).", "r²SCAN single point (12 atoms, 240 k-points): 22 s on 16 vCPUs (AMD EPYC).", "Together these used 17 vCPU-minutes."]}}